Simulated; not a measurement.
{"step": "SiH2CH3* → CH3* + SiH2*", "face": "NiSi(010)", "about": "Part of a network of reactions for the thermal atomic layer deposition of NiSi on itself. The slab was cut from the crystal at rev-vdW-DF2's lattice (a = 5.156, b = 3.364, c = 5.600 Å), and is 6.7 Å thick, with its lowest 40% of atoms held and Ni and Si outermost. In rev-vdW-DF2 its surface energy is 16% above that of the lowest face that was tried, (111), at chemical potentials midway between those of the film's equilibria with its two neighbouring solids. In rev-vdW-DF2's tests of this slab with Cl, CO and an adatom, a finer k-mesh than the energies' moved an energy of adsorption by up to 0.01 eV (0.9%), a wider cell (where the site was the same) by 0.05 eV (3.9%), and more held layers by 0.03 eV (2.3%), where the percentages are of those energies' mean size. Large adsorbates in the wide cell also shift the top atoms sideways, by up to 0.5 Å, which those tests don't cover. ", "method": "Plane-wave PAW DFT in our DFT code. rev-vdW-DF2 made the structures and vibrations, from starts that learned potentials proposed, and r²SCAN+rVV10, optB88-vdW and RPBE are single points on those structures. optB88-vdW is close kin to rev-vdW-DF2, so their agreement shows little, and RPBE has no dispersion, so it binds large fragments too weakly. A star marks what is adsorbed. Each fragment is alone in its cell on a clean face, where a film that grows is crowded and rough. Energies are electronic, with no zero-point energy unless they say so. The slab is Ni40Si40, with its lowest 32 atoms held, in a cell of 1.16 nm² by 25 Å, with a dipole correction. Its k-mesh is 2×2 shifted for structures and 3×3 shifted for energies, which are extrapolated from a Gaussian smearing of 0.2 eV. Each energy had a search for lower electronic states. rev-vdW-DF2's also tested for a magnet, and the other methods have spin only where it found one. Wavenumbers are with the slab held still, so by the reduced mass the stretch of a bond to one of its atoms is too low, by up to about half where that atom is much the lighter. Reactants and products are each at their lowest found, and apart, from runs that aren't among those timed here. Atoms count as bonded within 1.22 times the sum of their covalent radii plus 0.1 Å, and hollows of different stacking aren't told apart.", "search": "The learned potential PET-MAD began 18 scans and 40 guesses with the bonds half made, and refined the lowest, which it also tried at 24 other places. Another learned potential climbed from 32 copies of the lowest tops. DFT tried 2 of the lowest paths, and a lower one may exist. Moves between sites and conformers are taken to be faster than the step. One calculator jumped between all these structures, which is the likely cause of any warning on its trajectory's energy.", "known_errors": ["Against 15 barriers of small molecules on Ru, Rh, Ir and NiAl, derived from measurements (three are those of functionals that match molecular beams, one of them RPBE), the mean absolute error was 0.41 eV (46% of the mean size) in rev-vdW-DF2, 0.50 (55%) in r²SCAN+rVV10, 0.35 (39%) in optB88-vdW and 0.16 (18%) in RPBE. On average rev-vdW-DF2 put the 7 from the gas 0.56 eV (77%) too low, the 5 splittings on the surface 0.29 eV (31%) too low and the 3 recombinations 0.28 eV (22%) too high. In rev-vdW-DF2, 29 differences between them of over 0.2 eV (0.87 on average) were 58% off, and 86% had the right sign. So rev-vdW-DF2 missed our pass mark (0.2 eV and 25%, with differences under 50% off and 85% right in sign). RPBE met it. Trends between faces are barely tested. No measured case had a halogen, a precursor or a large ligand, or was on Mo or a silicide.", "A random 162 steps were searched again on PET-MAD alone, about three times as hard and from another seed. In rev-vdW-DF2 its top was over 0.1 eV lower (about 14% of a typical barrier) in 24, and that much higher in 11. Only 10 of the lower ones were converged saddles that lead to the products, and those were at most 0.5 eV lower.", "As a test of the program alone, VASP made r²SCAN+rVV10 single points on the same structures for 1099 steps of smaller fragments without spin. Its barriers differed from our DFT code's by a mean 0.004 eV (0.6% of their mean size), and by at most 0.03."], "outcome": "The top is a saddle that was converged on DFT's forces, with a negative curvature along its mode. DFT relaxations from its two sides gave the structures before and after it. Those could stop at 0.05 eV/Å, so either may be a shelf and no true minimum.", "in_rev-vdW-DF2": {"apart": {"SiH2CH3*": "Si to 1 Ni and 2 Si; H to 1 Si; H to 2 Ni", "CH3*": "C to 1 Si", "SiH2*": "Si to 1 Ni and 2 Si; H to 1 Ni"}, "along_the_path": {"before": {"eV_against_the_top_on_the_structures_mesh": -0.64, "parting_C1–Si5_Å": 1.88, "bonded": "Si to 1 Ni and 1 Si; H to 1 Ni"}, "top": {"eV_against_the_top_on_the_structures_mesh": 0.0, "parting_C1–Si5_Å": 2.18, "bonded": "C to 1 Si; Si to 1 Ni and 2 Si; H to 1 Ni"}, "after": {"eV_against_the_top_on_the_structures_mesh": -1.1, "parting_C1–Si5_Å": 3.67, "bonded": "C to 1 Si; Si to 2 Ni and 2 Si; H to 1 Ni"}}, "at_the_top": {"bonds_to_the_slab_Å": {"C1–Si(s)": [2.13], "Si5–Ni(s)": [2.29], "Si5–Si(s)": [2.36, 2.58], "H7–Ni(s)": [1.55]}, "own_bonds_Å": {"C1–H2": 1.11, "C1–H3": 1.11, "C1–H4": 1.1, "C1–Si5": 2.18, "Si5–H6": 1.5, "Si5–H7": 1.74}, "bader_charge_e": -0.25, "bader_charges_e": {"C1": -0.81, "H2": 0.07, "H3": 0.06, "H4": 0.05, "Si5": 1.36, "H6": -0.63, "H7": -0.37}, "work_function_eV": {"clean": 5.01, "with_it": 4.51}, "d_band_centre_of_the_bonded_atoms_when_clean_eV": -1.77, "largest_move_of_a_slab_atom_Å": 0.16, "wavenumbers_cm-1": "199i 105 163 189 247 279 380 445 557 643 692 714 962 1206 1347 1359 1671 2060 2843 2917 3012", "structure_Å": "C1 0.00 0.00 1.95; H2 -0.23 -1.08 1.85; H3 -0.52 0.23 2.91; H4 1.09 0.07 2.06; Si5 -0.51 2.06 1.49; H6 -0.47 2.53 2.92; H7 -2.23 1.78 1.62; Si(s) -0.84 -0.03 0.00; Si(s) 1.26 2.68 0.06; Ni(s) -2.28 1.76 0.07"}}, "doubts": ["Some of these results are doubtful; see the notes after them."], "notes_on_the_results": {"doubts": ["SiH2CH3* is 0.17 eV higher in rev-vdW-DF2 in the lowest pose found with no bond past the usual limit."]}, "run_times": ["a search for a fragment's poses with the learned potential PET-MAD (87 atoms): 174 s on 16 vCPUs (Intel Xeon).", "a search for a step's saddles with the learned potential PET-MAD (87 atoms): 788 s on 16 vCPUs (Intel Xeon).", "rev-vdW-DF2 search for a saddle and its ends in our DFT code, with the learned potential PET-MAD choosing the steps (87 atoms): 934 s on 16 vCPUs (AMD EPYC).", "rev-vdW-DF2 relaxation of a slab in our DFT code (80 atoms): 40 s on 16 vCPUs (Intel Xeon).", "rev-vdW-DF2 single point on a slab in our DFT code, with a search for lower electronic states, 3 runs (80 to 87 atoms): 38 to 545 s each on 16 vCPUs (Intel Xeon).", "r²SCAN+rVV10 single point on a slab in our DFT code, with a search for lower electronic states, 2 runs (80 to 87 atoms): 153 to 477 s each on 16 vCPUs (AMD EPYC, Intel Xeon).", "optB88-vdW single point on a slab in our DFT code, with a search for lower electronic states, 2 runs (80 to 87 atoms): 35 to 46 s each on 16 vCPUs (AMD EPYC).", "RPBE single point on a slab in our DFT code, with a search for lower electronic states, 2 runs (80 to 87 atoms): 28 to 60 s each on 16 vCPUs (AMD EPYC, Intel Xeon).", "searches for saddles and their ends with a learned potential, and not DFT (87 atoms): 26 s on one shared H100.", "rev-vdW-DF2 force constants of an adsorbate by finite differences in our DFT code, 2 runs (87 atoms): 185 to 459 s each on 16 vCPUs (AMD EPYC)."]}